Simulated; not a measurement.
{"formula": "K3PaNp2O9", "space_group": "C2", "property": "Bader charges", "method": {"name": "r²SCAN+U (U = 1 eV on Np), with Bader's analysis of the density", "program": "our DFT code", "known_error": "In our tests on over 100 crystals, our DFT code's and VASP's mean charges of an element differed by 0.01 e in the median, and by about 0.3 e at most, in perchlorates, where our DFT code's match a calculation with all the electrons."}, "notes": ["Sites are numbered by element in the order of the structure's list, and are given only where an element's atoms differ by 0.05 e or more.", "A Bader charge is not an oxidation state: in a salt it's usually smaller, and in an alloy it also counts how the atoms share the space.", "Our own script averages the atoms' charges, and gives any maximum of the density on a bond between two like atoms of a non-metal or metalloid to those atoms.", "The values leave out spin–orbit coupling.", "The remaining notes are on the crystal's structure and ground state.", "Few compounds of Pa have been made, so a missing competing phase is likelier than usual.", "The ground state's moments on neptunium are the spins alone, without the orbital moments that spin–orbit coupling brings. The real moments on neptunium, and their order, may be quite different, or they may vanish.", "An order of f orbitals can distort a crystal far more here than it really does.", "With spin–orbit coupling a gap in r²SCAN+U is usually too narrow, so it needn't be nearer the real one than the gap without.", "r²SCAN+U can choose the wrong magnetic order, or give one to a crystal that really has none."], "values": {"mean_charges_e": {"K": 0.85, "Pa": 2.95, "Np": 2.71, "O": -1.22}, "charges_of_unlike_sites_e": {"O1": -1.21, "O2": -1.26, "O3": -1.2, "O4": -1.24, "O5": -1.17}, "mean_basin_volumes_Å3": {"K": 18.5, "Pa": 15.7, "Np": 15.2, "O": 15.5}}, "structure": {"cell": {"a": 10.59, "b": 6.119, "c": 7.45, "beta": 90.1}, "sites": [["K", "2a", 0, 0, 0], ["K", "4c", 0.1663, 0.4967, 0.6683], ["Pa", "2b", 0, 0.9955, 0.5], ["Np", "4c", 0.1664, 0.4984, 0.1652], ["O", "2a", 0, 0.5126, 0], ["O", "4c", 0.0837, 0.2343, 0.331], ["O", "4c", 0.0873, 0.7293, 0.3326], ["O", "4c", 0.1644, 0.9877, 0.6709], ["O", "4c", 0.2455, 0.2763, 0.9985]], "relaxed_in": "r²SCAN+U (U = 1 eV on Np)", "starting_structure": "a calculated one from the Alexandria database"}, "ground_state": {"method": "r²SCAN+U", "program": "our DFT code", "energy_above_hull_meV_per_atom": 24, "magnetic_order": "antiferromagnetic"}, "notes_on_the_results": {"notes": ["The remaining notes are on the crystal's structure and ground state.", "The crystal's relaxation began in space group P-3m1 with 15 atoms in the primitive cell, and didn't keep that symmetry."]}, "run_times": {"this_property": ["Our DFT code, r²SCAN+U single point with Bader charges (30 atoms, 72 k-points, spin-polarised): 2.0 min on 16 vCPUs (Intel Xeon)."]}}